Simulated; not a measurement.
{"formula": "Nb2VRu", "space_group": "P4/mmm", "property": "optical response and colour of a metal", "method": {"name": "r²SCAN", "program": "dft", "known_error": "In our tests on 21 metals, its reflectance near 633 nm missed the measured one by 4 percentage points in the median, but by 19 to 28 in copper, TiN and AuAl₂, and in an earlier test by 38 in VN."}, "notes": ["The spectrum is that of independent particles, without local fields or spin–orbit coupling. The free electrons' damping isn't calculated, but taken as 0.1 eV. The transitions between bands are smeared by 0.1 eV, and their lifetimes, which would smooth peaks and dips, are left out.", "A reflectance is a flat surface's at normal incidence, and the colour is that of its mirror reflection in daylight. They and ε are means over polarisations. The film is free-standing and has that mean ε, and the sunlight is AM1.5G. The sphere is far smaller than the wavelength, and a value for a range is a mean over photon energy.", "The lowest plasmon is taken as the first energy at which ε₁ rises through zero with an ε₂ under 2, or under 5 if that zero is sharp. The strongest peak of energy loss can lie far higher. Over 8 eV ε₁ often grazes zero, so the plasmon can be many eV wide, and another zero could have counted. Its energy hasn't been tested against measurement."], "values": {"unscreened_plasma_energy_of_free_electrons_eV": 5.43, "least_unscreened_plasma_energy_over_polarisations_eV": 5.18, "polarisation_of_plasmon_and_onset": "none, as they are those of the mean ε", "lowest_plasmon_eV": 10.81, "interband_onset_eV": null, "reflectance_percent": {"450 nm": 58, "550 nm": 65, "633 nm": 66, "650 nm": 66}, "permittivity_at_633_nm": {"ε1": -6.7, "ε2": 37}, "interband_ε2": {"0.5 eV": 89, "0.75 eV": 61, "1 eV": 46, "1.25 eV": 42, "1.5 eV": 45, "2 eV": 36, "3 eV": 23, "5 eV": 14}, "plasmonic_quality_−ε1/ε2_at_633_nm": 0.18, "colour_CIELAB": {"L*": 84, "a*": 0, "b*": 5, "C*": 5}, "sunlight_absorbed_by_an_opaque_piece_percent": 34, "daylight_through_a_10_nm_film_percent": 13, "width_of_hyperbolic_range_eV": 0.0, "absorption_of_a_small_sphere_in_water_um2_per_um3": {"400 to 700 nm": 9.7, "700 to 1350 nm": 3.2}, "mean_interband_ε2_from_800_to_2500_nm": 53}, "structure": {"cell": {"a": 4.458, "c": 3.144}, "sites": [["Nb", "2e", 0, 0.5, 0.5], ["V", "1a", 0, 0, 0], ["Ru", "1c", 0.5, 0.5, 0]], "relaxed_in": "r²SCAN", "starting_structure": "a calculated one from the Alexandria database"}, "ground_state": {"method": "r²SCAN", "program": "dft", "energy_above_hull_meV_per_atom": 27, "magnetic_order": "none"}, "notes_on_the_results": {"notes": ["The free electrons' plasma energy is 5.43 eV (5.5 across c and 5.2 along c). The mean ε₁ first rises through zero at 1.17 eV, but with an ε₂ of 43 that is too damped to count as a plasmon. The lowest zero that is sharp, or has little loss, is the plasmon at 10.81 eV.", "Up to 8 eV, the mean ε₂ of the transitions between bands has a local peak of 21 at 4.3 eV. It is already over 1 at 0.3 eV, the lowest energy that is looked at, so no onset is given. A clear window, in which it stays under 1 just above the plasmon, is looked for only where the plasmon lies under 5 eV.", "At 633 nm, depending on the polarisation, it reflects 64% across c and 70% along c, a contrast of 5 points by the unrounded values.", "Between 0.5 and 5 eV, a small sphere of it in water absorbs with its most prominent peak at 3.94 eV, where its cross-section for each volume is 26 μm² per μm³ and ε is −3.5 + 13i for the polarisation that absorbs most. By 5 eV that cross-section has risen further, to 36. The sphere's plasmon needs ε₁ near −3.5 and a small ε₂.", "From 4.13 eV to 4.24 eV, ε₁ is negative for one polarisation and positive for another, and that is the widest of several such stretches. But to count as hyperbolic it has to be larger in size than ε₂ in both, and no such range is 0.05 eV wide. Within that stretch it comes nearest at 4.20 eV, where ε is −0.93 + 21i across c and 0.59 + 17i along c."]}, "run_times": {"this_property": ["r²SCAN single point with independent-particle optics (4 atoms, 882 k-points, 441-point k-mesh for the optics, 68 bands, k·p interpolation between the k-points): 29 s on 4 vCPUs (AMD EPYC)."]}}